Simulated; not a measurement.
{"formula": "Pd", "space_group": "Fm-3m", "property": "dilute substitutional solute", "of": {"solute": "W"}, "method": {"name": "r²SCAN supercell, relaxed in a fixed cell and corrected for its strain", "program": "dft", "known_error": "In pure non-magnetic metals, plain r²SCAN missed 22 measured heats of solution by 0.13 eV on average and up to 0.5, 32 changes of volume by 0.6 Å³ and up to 3.8, with transition metals' the worst, and 18 bindings with a vacancy by 0.07 eV and up to 0.2, and all three heats at saturation were 0.3 to 0.7 eV too high; no magnet was checked in this functional."}, "notes": ["One atom of W took the place of one of Pd in a ferromagnetic supercell of 48 atoms that repeats every 9.6 Å, and the atoms were relaxed in the fixed cell.", "No site between the atoms was calculated. Each relaxation kept its starting symmetry, so a lower form with less would have been missed. Zero-point motion and the entropy of vibrations are left out."], "caution": "Some of these results are doubtful; see the notes after them.", "values": {"replaces": "Pd", "heat_of_solution_from_its_element_eV": -0.96, "heat_of_solution_at_saturation_eV": 0.0, "change_of_volume_Å3_per_solute_atom": -1.5, "solute_moment_μB": -0.1}, "structure": {"cell": {"a": 3.912}, "sites": [["Pd", "4a", 0, 0, 0]], "relaxed_in": "r²SCAN", "starting_structure": "a measured one from the Crystallography Open Database"}, "ground_state": {"method": "r²SCAN", "program": "dft", "energy_above_hull_meV_per_atom": 0, "magnetic_order": "ferromagnetic"}, "notes_on_the_results": {"notes": ["Its heat of solution is −0.96 eV, counted from bcc W (space group Im-3m), so dissolving it gives off heat. At saturation the heat is 0.00 eV, with a chemical potential, counted from the element at 0 K, of −0.97 eV for W, in equilibrium with solid WPd₈ from Alexandria. With little or no cost even then, it may dissolve far beyond the dilute limit, or form a compound that isn't listed.", "Relaxing moves the nearest atoms: 12 Pd by 0.05 Å inwards on average. By the cell's stress and the host's bulk modulus, each atom of W would shrink the crystal by 1.5 Å³, or 10% of a mean atom's volume. The W has a moment of 0.15 μB, against the host's. It changes the crystal's net moment by −6.66 μB.", "The real host may have no moments, and any that they induce on the solute would then be false too.", "The remaining notes are on the crystal's structure and ground state.", "Learned potentials relaxed some other structures of this formula and put them higher, and DFT didn't calculate them, so one may still be lower.", "DFT often gives a metal weak moments that the real one lacks, so this one's may not be real."]}, "run_times": {"this_property": ["Choice of a supercell: 4 s on 16 vCPUs (AMD EPYC).", "r²SCAN single point, 3 runs (1 atom, 10,368 k-points, spin-polarised): 42 to 52 s each on 4 vCPUs (AMD EPYC), summing to 2.3 min.", "r²SCAN single point, 3 runs (48 atoms, spin-polarised): from 48 s (3×3×3 k-mesh) to 14 min (6×6×6 k-mesh) on 16 vCPUs, summing to 17 min.", "r²SCAN relaxation in a fixed cell, 3 runs (48 atoms, 3×3×3 k-mesh, spin-polarised, 4 steps): 77 s to 1.7 min each on 16 vCPUs (AMD EPYC), summing to 4.4 min.", "Together these used 5.8 vCPU-hours.", "Its runs, timed or not, include those on the perfect crystal, but not any shared ones behind its elements' energies and its competing phases."]}}